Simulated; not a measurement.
{"formula": "Sr3NiPtO6", "space_group": "R-3c", "property": "electronic permittivity and Born charges", "method": {"name": "HSE06 perturbation theory, with the ions held, on the structure from r²SCAN+U (U = 2.4 eV on Ni), in its magnetic order", "program": "dft", "known_error": "In our tests of HSE06 on 15 magnetic insulators, beside four in which it gave no value or didn't finish, the electronic permittivity was typically 6% from the measured one, and no crystal's mean error was much over 10%, except in two compounds of Eu, whose values were 20 and 51% too high."}, "notes": ["The indices and the reflectance, at normal incidence, hold well below the gap and above the vibrations, and the polarisability is by Clausius and Mossotti's relation. A single permittivity is a mean over directions, and the single index and the reflectance follow from the mean electronic permittivity. The principal indices are listed lowest first, and the birefringence is their spread.", "Tensors have x along a and y in the plane of a and b, and a Born tensor is that of the atom at its site's listed position, with a row for each direction of the field.", "The structure's stability wasn't tested in HSE06.", "The values leave out spin–orbit coupling.", "The remaining notes are on the crystal's structure and ground state.", "In our tests on oxides of divalent Mn or Ni, the gap in r²SCAN with a U was mostly too narrow, by up to 1.8 eV.", "With spin–orbit coupling a gap in r²SCAN+U is usually too narrow, so it needn't be nearer the real one than the gap without.", "r²SCAN+U can choose the wrong magnetic order, or give one to a crystal that really has none."], "caution": "The crystal's structure or ground state is in some doubt; see the notes after the results.", "structure": {"cell": {"a": 9.589, "c": 11.201}, "sites": [["Sr", "18e", 0.3649, 0, 0.25], ["Ni", "6a", 0, 0, 0.25], ["Pt", "6b", 0, 0, 0], ["O", "36f", 0.0257, 0.1744, 0.3852]], "relaxed_in": "r²SCAN+U (U = 2.4 eV on Ni)", "starting_structure": "a calculated one from the Materials Project"}, "values": {"electronic_permittivity": 4.18, "refractive_index": 2.04, "principal_refractive_indices": [1.99, 1.99, 2.15], "birefringence": 0.16, "reflectance_below_the_gap": 0.118, "electronic_polarisability_Å3_per_formula_unit": 18.3, "electronic_permittivity_tensor": [[3.96, 0, 0], [0, 3.96, 0], [0, 0, 4.62]], "born_charges_e": [{"site": "Sr", "mean": 2.66, "tensor": [[2.7, 0, 0], [0, 2.99, 0.32], [0, 0.25, 2.31]]}, {"site": "Ni", "mean": 1.99, "tensor": [[1.25, 0, 0], [0, 1.25, 0], [0, 0, 3.46]]}, {"site": "Pt", "mean": 2.33, "tensor": [[1.9, 0, 0], [0, 1.9, 0], [0, 0, 3.19]]}, {"site": "O", "mean": -2.05, "tensor": [[-1.6, 0.46, -0.19], [0.38, -2.29, 0.44], [-0.26, 0.5, -2.26]]}]}, "ground_state": {"method": "r²SCAN+U", "program": "dft", "energy_above_hull_meV_per_atom": 0, "magnetic_order": "ferromagnetic", "kind_of_order_is_decided_in_this_method": false}, "notes_on_the_results": {"notes": ["The remaining notes are on the crystal's structure and ground state.", "The magnetic order is undecided, since the lowest states are too close to rank with confidence.", "The gap depends on the order: in r²SCAN+U and on the same k-points, another state, with opposed spins and no net moment, has a gap that is 0.13 eV wider."]}, "run_times": {"this_property": ["HSE06 single point (22 atoms, 3×3×3 k-mesh, spin-polarised): 40 s on 16 vCPUs (AMD EPYC).", "HSE06 DFPT permittivity and Born charges with their ground state (22 atoms, 3×3×3 k-mesh, 4×4×4 k-mesh for the field's response in a reduced basis, 2×2×2 k-mesh for the exact exchange in that response, spin-polarised): 63 min on 32 vCPUs (AMD EPYC).", "Together these used 34 vCPU-hours."]}}